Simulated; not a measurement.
{"formula": "VFeRhIr", "space_group": "I-4m2", "property": "orbital make-up of the electronic states", "method": {"name": "r²SCAN, with Löwdin's projections of the states", "program": "our DFT code", "known_error": "In our tests on 61 crystals, our DFT code and VASP agreed within 0.05 eV on a centre and 1 point on a share nine times in ten, but another choice of orbitals often changes a share by 10 to 60% of itself, and typically moves a centre by 0.1 eV, or by 0.3 for an early metal's d and 0.7 for a metal's p."}, "notes": ["Our DFT code projects the states on free atoms' orbitals, made orthogonal by Löwdin's method, and our own script averages over energy, so counts and shares are approximate.", "A shell's centre is the mean energy of the middle 80% of its filled states, over all its element's atoms, and its marks are the means around their 10% and 90% points. Its count includes its share of the bonds, so a formally empty shell has one too.", "Energies are from the Fermi level, and states are counted down to −12 eV, or −17 for V 3d. A shell may have gaps between its marks, so its centre is a mean and needn't be a level. Weight in a distant band can pull a mark far out, and the centre too.", "Densities of states are of both spins, and are converged to about 5%, except beside narrow peaks and in dips. Those at the Fermi level are averaged over about 0.1 eV, so beside a steep edge they take in its tail.", "The rest of the states lies in shells that aren't named, such as most elements' outer s, or in no orbital, as between the atoms. Most metals' empty p shells aren't projected on, so their neighbours' counts and shares take in part of that weight.", "These states are calculated without spin–orbit coupling, which would split Ir 5d.", "The remaining notes are on the crystal's structure and ground state.", "r²SCAN puts the magnetic metals Cr, Fe and Co too low in energy beside many of their compounds, so one that has been made can seem unstable, most of all where that element is among its competing phases.", "r²SCAN can give a metal moments that are too large, or that the real one lacks, and can choose the wrong order."], "values": {"filled_shells": {"V 3d": {"electrons_per_atom": 3.8, "centre_eV": -2.22, "lower_mark_eV": -5.1, "upper_mark_eV": -0.4}, "Fe 3d": {"electrons_per_atom": 6.5, "centre_eV": -3.38, "lower_mark_eV": -5.3, "upper_mark_eV": -0.8}, "Rh 4d": {"electrons_per_atom": 8.3, "centre_eV": -3.08, "lower_mark_eV": -5.4, "upper_mark_eV": -1.0}, "Ir 5d": {"electrons_per_atom": 8.0, "centre_eV": -3.36, "lower_mark_eV": -5.4, "upper_mark_eV": -1.0}}, "states_at_the_fermi_level_per_eV_per_atom": 0.73, "mean_states_per_eV_per_atom_in_ranges_from_the_fermi_level": {"−1.5 to 0 eV": 1.07, "−0.3 to 0 eV": 0.87, "0 to 0.3 eV": 0.64, "0 to 1.5 eV": 0.95}, "shares_at_the_fermi_level_percent": {"V 3d": 32, "Fe 3d": 23, "Ir 5d": 17, "Rh 4d": 17, "the rest": 11}, "states_at_the_fermi_level_per_eV_per_atom_of_its_element": {"V 3d": 0.92, "Fe 3d": 0.66, "Rh 4d": 0.49, "Ir 5d": 0.51}}, "structure": {"cell": {"a": 3.886, "c": 7.083}, "sites": [["V", "2a", 0, 0, 0], ["Fe", "2b", 0, 0, 0.5], ["Rh", "2c", 0, 0.5, 0.25], ["Ir", "2d", 0, 0.5, 0.75]], "relaxed_in": "r²SCAN", "starting_structure": "a calculated one from the Alexandria database"}, "ground_state": {"method": "r²SCAN", "program": "our DFT code", "energy_above_hull_meV_per_atom": 47, "magnetic_order": "antiferromagnetic"}, "notes_on_the_results": {"notes": ["Within 1.5 eV of the Fermi level the density of states, per eV and atom and averaged over about 0.1 eV, is highest (1.79) at the upper end of that range. Within 1.5 eV of the Fermi level it is lowest (0.55) at +0.30 eV."]}, "run_times": {"this_property": ["Our DFT code, r²SCAN single point with density of states (8 atoms, 405 k-points, 2,890-point k-mesh for the density of states, spin-polarised): 32 s on 16 vCPUs (AMD EPYC)."]}}